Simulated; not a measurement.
{"formula": "PbBeF4", "space_group": "Pnma", "property": "refractive index and optical absorption", "method": {"name": "r²SCAN with spin–orbit coupling, by independent particles, with the shift that would give HSE06's gap without the coupling, and without excitons, local fields or phonons", "program": "dft", "known_error": "In our tests it missed 15 measured gaps of compounds of Tl, Pb or Bi by 0.4 eV on average, mostly too low, and eight refractive indices were 4% too high."}, "notes": ["Each transition is smeared by 0.1 eV, which limits how well an onset is placed.", "Local fields would lower the index and the absorption most for light polarised perpendicular to its layers. In our tests on four layered semiconductors, that index less the one within the layers was 0.2 to 0.6 too high, so a large birefringence may be half the real one, and a small one many times too small or of the wrong sign.", "In our tests on five halides of Tl or Pb, HSE06's gap with the coupling was 0.4 to 1.0 eV narrower than the measured one.", "The remaining notes are on the crystal's structure and ground state.", "Without spin–orbit coupling, the gap in r²SCAN+rVV10 of a halide of Tl or Pb is typically about 10% too narrow.", "With spin–orbit coupling a gap in r²SCAN+rVV10 is usually too narrow, so it needn't be nearer the real one than the gap without."], "caution": "The crystal's structure or ground state is in some doubt; see the notes after the results.", "structure": {"cell": {"a": 8.736, "b": 5.334, "c": 6.996}, "sites": [["Pb", "4c", 0.2428, 0.25, 0.2512], ["Be", "4c", 0.0584, 0.25, 0.764], ["F", "4c", 0.1328, 0.25, 0.5622], ["F", "4c", 0.2003, 0.25, 0.9021], ["F", "8d", -0.0329, 0.0091, 0.7954]], "relaxed_in": "r²SCAN+rVV10", "starting_structure": "a calculated one from the Materials Project"}, "values": {"refractive_index_at_long_wavelengths": 1.63, "electronic_permittivity": 2.67, "refractive_index_at_589_nm": 1.65, "refractive_index_at_589_nm_by_polarisation": {"along a": 1.65, "along b": 1.67, "along c": 1.65}, "birefringence_at_long_wavelengths": 0.015, "birefringence_at_589_nm": 0.017, "abbe_number": 44, "onset_of_direct_absorption_at_1_per_μm_eV": 6.34, "onset_above_band_gap_eV": 0.07, "onset_of_direct_absorption_at_10_per_μm_eV": 6.54, "direct_absorption_at_589_nm_per_μm": 0, "efficiency_of_an_ideal_solar_cell_0.5_μm_thick_by_direct_absorption_percent": 0.0}, "measured": ["Measured on BePbF4 (phase not stated): refractive index 1.62 (at 589 nm, greatest principal value).", "Measured on BePbF4 (phase not stated): refractive index 1.612 (at 589 nm, least principal value)."], "ground_state": {"method": "r²SCAN+rVV10", "program": "dft", "energy_above_hull_meV_per_atom": 58, "magnetic_order": "none"}, "notes_on_the_results": {"notes": ["Every transition is moved up by 0.87 eV, which without the coupling would make the least direct gap 6.72 eV, as in HSE06. The coupling narrows r²SCAN's least direct gap by 0.46 eV, to 5.39 eV, which the shift makes 6.26 eV. It narrows r²SCAN's band gap by 0.46 eV, and the same change turns the 6.72 eV in HSE06 into 6.26 eV.", "Some polarisation reaches 1 per μm at 6.31 eV, and at 6.49 eV all of them do, a spread of 0.19 eV. By axis, it is first reached at 6.49 eV along a, 6.31 eV along b and 6.34 eV along c.", "Up to 13 eV, the mean ε₂, smoothed, has peaks of 4.4 at 7.1 eV, 4.7 at 8.8 eV and 3.1 at 9.6 eV.", "Without the coupling, by the same functional and shift, absorption would reach 1 per μm at 6.80 eV, which is 0.08 eV above its band gap of 6.72 eV; the spread between polarisations would be 0.70 eV; the index at 589 nm would be 1.64; the Abbe number would be 50.4; a film's efficiency would be 0.0%.", "The remaining notes are on the crystal's structure and ground state.", "The crystal's relaxation moved far from the starting structure.", "The crystal lies 58 meV per atom above another structure of this formula, one built by analogy with a form of SrBeF₄, in space group P2_1/c."]}, "run_times": {"this_property": ["r²SCAN single point, 2 runs (24 atoms): 11 s (36 k-points) and 23 s (120 k-points) on 4 vCPUs (AMD EPYC).", "r²SCAN single point with band energies, 3 runs (24 atoms, 36 k-points): from 8 s (bands at 31 k-points) to 12 s (bands at 56 k-points) on 16 vCPUs (AMD EPYC), summing to 28 s.", "HSE06 single point with band energies (24 atoms, 24 k-points, bands at 5 k-points): 34 s on 16 vCPUs (AMD EPYC).", "r²SCAN+SOC single point with band energies (24 atoms, 36 k-points, with a search for the band edges over many further k-points): 21 s on 16 vCPUs (AMD EPYC).", "r²SCAN+SOC single point with independent-particle optics (24 atoms, 64 k-points, 1,728-point k-mesh for the optics, 152 empty bands): 44 min on 32 vCPUs (AMD EPYC).", "r²SCAN single point with independent-particle optics (24 atoms, 64 k-points, 1,728-point k-mesh for the optics, 76 empty bands): 3.9 min on 16 vCPUs (AMD EPYC).", "r²SCAN single point with independent-particle optics (24 atoms, 48 k-points, 76 empty bands): 7.1 min on 4 vCPUs (AMD EPYC).", "Together these used 25 vCPU-hours."]}}